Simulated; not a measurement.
{"formula": "La3Ag3Au", "space_group": "Imm2", "property": "electric field gradients and quadrupole couplings", "method": {"name": "r²SCAN", "program": "our DFT code", "known_error": "These runs use our DFT code's usual PAW data, as the ground state did."}, "notes": ["The gradients are for atoms at rest. Vzz is the tensor's principal value of largest size. A coupling is the size of eQVzz/h, for the isotope's tabulated quadrupole moment Q (Stone, IAEA, INDC(NDS)-0833, 2021). A site's number counts its element's sites in the structure's order.", "Spin–orbit coupling is left out, which can move the gradients at and beside Au. In our tests it moved some heavy elements' by next to nothing, and Bi's in Bi₂Se₃ by over half.", "The gradients are those of the magnetic state, whose order, uneven filling of the orbitals or slight distortion can give a site a gradient or an asymmetry that the structure's symmetry forbids. Where it makes a site's atoms differ, the largest is given. An NQR line leaves out the hyperfine field of that order, which would split it."], "caution": "Some of these results are doubtful; see the notes after them.", "structure": {"cell": {"a": 3.893, "b": 4.686, "c": 20.747}, "sites": [["La", "2a", 0, 0, 0], ["La", "2a", 0, 0, 0.3746], ["La", "2b", 0, 0.5, 0.1805], ["Ag", "2a", 0, 0, 0.5425], ["Ag", "2a", 0, 0, 0.8259], ["Ag", "2b", 0, 0.5, 0.7518], ["Au", "2b", 0, 0.5, 0.6199]], "relaxed_in": "r²SCAN", "starting_structure": "a calculated one from the Alexandria database"}, "values": {"sites": {"La1": {"Vzz_1e21_V_per_m2": 4.67, "asymmetry": 0.32, "isotope": "139La", "quadrupole_coupling_size_MHz": 23.3, "highest_NQR_line_MHz": 4.93}, "La2": {"Vzz_1e21_V_per_m2": 4.92, "asymmetry": 0.43, "isotope": "139La", "quadrupole_coupling_size_MHz": 24.5, "highest_NQR_line_MHz": 5.15}, "La3": {"Vzz_1e21_V_per_m2": -4.79, "asymmetry": 0.99, "isotope": "139La", "quadrupole_coupling_size_MHz": 23.9, "highest_NQR_line_MHz": 4.58}, "Ag1": {"Vzz_1e21_V_per_m2": 11.9, "asymmetry": 0.37}, "Ag2": {"Vzz_1e21_V_per_m2": 10.7, "asymmetry": 0.46}, "Ag3": {"Vzz_1e21_V_per_m2": 11.3, "asymmetry": 0.15}, "Au": {"Vzz_1e21_V_per_m2": 27.6, "asymmetry": 0.13, "Vzz_axis": "along a", "isotope": "197Au", "quadrupole_coupling_size_MHz": 365, "highest_NQR_line_MHz": 183}}}, "ground_state": {"method": "r²SCAN", "program": "our DFT code", "energy_above_hull_meV_per_atom": 48, "magnetic_order": "ferromagnetic", "kind_of_order_is_decided_in_this_method": false}, "repeats": [{"of": "a calculation of field gradients", "report": ["Electric field gradients at Au, by VASP in r²SCAN, for the crystal at rest. Vzz is the tensor's principal value of largest size, in 10²¹ V/m², and η its asymmetry. C_Q is the size of eQVzz/h, for ¹⁹⁷Au, which has spin 3/2 and Q = +547 mb. Every atom is held where it was in our DFT code's calculation of the field gradients.", "Au: Vzz = +28.7 along a and η = 0.12, so ¹⁹⁷Au has C_Q = 379 MHz and its NQR line at 190 MHz.", "Vzz at other sites: La1 +4.70, La2 +5.03, La3 +4.56 (with η = 0.95, so of unsure sign), Ag1 +11.7, Ag2 +10.6, Ag3 +11.0.", "Spin–orbit coupling is left out, which can move the gradients at and beside Au.", "The number of sites follows from the structure, which the repeat holds, so it isn't checked.", "In our repeats of about 150 crystals, VASP's gradients of over 10²¹ V/m² at Os to Hg differed in size from those of our DFT code by a median 19%, and were the larger four times in five."]}], "notes_on_the_results": {"notes": ["By Löwdin's projections in our DFT code, Au's d orbitals hold 9.62 electrons, and dxy + dx²−y² − (dxz + dyz)/2 − dz² is −0.01, with z along the axis of Vzz. These counts move charge from anions to cations, so they compare only between sites with like neighbours, and to about 0.03 electron. A positive imbalance makes Vzz more positive, but uneven p orbitals, which aren't counted, often outweigh it.", "The gradient at Au is less sure than the known error says. Those of linear gold(I) were 11 to 38% too small, and those of square-planar gold(III) up to 1.9 mm/s off, most of all where the measured one is near zero.", "At La1, La2, La3, Ag1, Ag2 and Ag3, a coarser mesh of k-points may change the gradient by up to a quarter, or by 0.04 × 10²¹ V/m² where it is small.", "Where the asymmetry is near 1, Vzz's sign and axis say little.", "The remaining notes are on the crystal's structure and ground state.", "The magnetic order is undecided, since a rougher run with opposed spins, which are slight within the atomic spheres, ended near or below parallel spins and wasn't followed up. DFT often gives a metal weak moments that the real one lacks, so this one's may not be real."]}, "run_times": {"this_property": ["Our DFT code, r²SCAN single point with electric field gradients (7 atoms, 2,160 k-points, spin-polarised): 3.1 min on 16 vCPUs (Intel Xeon).", "Our DFT code, r²SCAN single point with electric field gradients on a coarser k-mesh as a check (7 atoms, 1,024 k-points, spin-polarised): 4.9 min on 16 vCPUs (Intel Xeon).", "Our DFT code, r²SCAN single point (7 atoms, 480 k-points, spin-polarised): 51 s on 16 vCPUs (AMD EPYC).", "Together these used 2.3 vCPU-hours."]}}